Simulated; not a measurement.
{"formula": "Pd2Zn6Al", "space_group": "C2/m", "property": "electric field gradients and quadrupole couplings", "method": {"name": "r²SCAN", "program": "our DFT code", "known_error": "In our tests on 74 crystals, 83 quadrupole couplings of various elements lay typically 10% from the measured ones, and within 25% four times in five, though small ones can be far off."}, "notes": ["The gradients are for atoms at rest. Vzz is the tensor's principal value of largest size. A coupling is the size of eQVzz/h, for the isotope's tabulated quadrupole moment Q (Stone, IAEA, INDC(NDS)-0833, 2021). A site's number counts its element's sites in the structure's order.", "The gradient at Pd is what is left of large parts that cancel. In our repeats of gradients over 0.3 × 10²¹ V/m² that passed our other checks, our DFT code's and VASP's sizes differed by over a quarter at 3 of 36 sites of Pd and 12 of 55 of Pt."], "caution": "Some of these results are doubtful; see the notes after them.", "values": {"sites": {"Pd": {"Vzz_1e21_V_per_m2": 6.52, "asymmetry": 0.96, "isotope": "105Pd", "quadrupole_coupling_size_MHz": 104, "highest_NQR_line_MHz": 27.7}, "Zn1": {"Vzz_1e21_V_per_m2": -2.04, "asymmetry": 0.43, "isotope": "67Zn", "quadrupole_coupling_size_MHz": 6.01, "highest_NQR_line_MHz": 1.74}, "Zn2": {"Vzz_1e21_V_per_m2": -3.0, "asymmetry": 0.74, "isotope": "67Zn", "quadrupole_coupling_size_MHz": 8.86, "highest_NQR_line_MHz": 2.45}, "Zn3": {"Vzz_1e21_V_per_m2": 2.97, "asymmetry": 0.36, "isotope": "67Zn", "quadrupole_coupling_size_MHz": 8.77, "highest_NQR_line_MHz": 2.57}, "Al": {"Vzz_1e21_V_per_m2": -2.87, "asymmetry": 0.1, "Vzz_axis": "at 33° to its shortest bond (to Pd)", "isotope": "27Al", "quadrupole_coupling_size_MHz": 10.2, "highest_NQR_line_MHz": 3.04}}}, "structure": {"cell": {"a": 12.61, "b": 2.79, "c": 8.993, "beta": 124.32}, "sites": [["Pd", "4i", 0.3467, 0, 0.7176], ["Zn", "4i", 0.0437, 0, 0.7409], ["Zn", "4i", 0.2401, 0, 0.1111], ["Zn", "4i", 0.3762, 0, 0.4525], ["Al", "2a", 0, 0, 0]], "relaxed_in": "r²SCAN", "starting_structure": "a calculated one from the Alexandria database"}, "ground_state": {"method": "r²SCAN", "program": "our DFT code", "energy_above_hull_meV_per_atom": 112, "magnetic_order": "none"}, "notes_on_the_results": {"notes": ["By Löwdin's projections, Al's p orbital along the axis of Vzz holds 1.04 electrons, and the two across it 0.87 each on average. These counts move charge from anions to cations, so they compare only between sites with like neighbours, and to about 0.03 electron. In our tests an imbalance of under 0.2 electron followed the gradient poorly.", "At Pd, Zn1, Zn2 and Zn3, a coarser mesh of k-points may change the gradient by up to a quarter, or by 0.04 × 10²¹ V/m² where it is small.", "Where the asymmetry is near 1, Vzz's sign and axis say little."]}, "run_times": {"this_property": ["Our DFT code, r²SCAN single point with electric field gradients, 2 runs (9 atoms): 15 s (1,701 k-points) and 26 s (3,024 k-points) on 16 vCPUs (AMD EPYC).", "Our DFT code, r²SCAN single point (9 atoms, 756 k-points): 12 s on 16 vCPUs (AMD EPYC).", "Together these used 14 vCPU-minutes."]}}